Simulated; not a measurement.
{"formula": "WMo3", "space_group": "R-3m", "property": "optical response and colour of a metal", "method": {"name": "r²SCAN", "program": "dft", "known_error": "In our tests on 21 metals, its reflectance near 633 nm missed the measured one by 4 percentage points in the median, but by 19 to 28 in copper, TiN and AuAl₂, and in an earlier test by 38 in VN."}, "notes": ["The spectrum is that of independent particles, without local fields or spin–orbit coupling. The free electrons' damping isn't calculated, but taken as 0.1 eV. The transitions between bands are smeared by 0.1 eV, and their lifetimes, which would smooth peaks and dips, are left out.", "A reflectance is a flat surface's at normal incidence, and the colour is that of its mirror reflection in daylight. They and ε are means over polarisations. The film is free-standing and has that mean ε, and the sunlight is AM1.5G. The sphere is far smaller than the wavelength, and a value for a range is a mean over photon energy.", "The lowest plasmon is taken as the first energy at which ε₁ rises through zero with an ε₂ under 2, or under 5 if that zero is sharp. The strongest peak of energy loss can lie far higher. Over 8 eV ε₁ often grazes zero, so the plasmon can be many eV wide, and another zero could have counted. Its energy hasn't been tested against measurement."], "values": {"unscreened_plasma_energy_of_free_electrons_eV": 8.17, "polarisation_of_plasmon_and_onset": "none, as they are those of the mean ε", "lowest_plasmon_eV": 10.97, "interband_onset_eV": null, "reflectance_percent": {"450 nm": 60, "550 nm": 59, "633 nm": 59, "650 nm": 58}, "permittivity_at_633_nm": {"ε1": 4.7, "ε2": 32}, "interband_ε2": {"0.5 eV": 16, "0.75 eV": 21, "1 eV": 20, "1.25 eV": 18, "1.5 eV": 20, "2 eV": 31, "3 eV": 24, "5 eV": 26}, "colour_CIELAB": {"L*": 81, "a*": 1, "b*": 0, "C*": 1}, "sunlight_absorbed_by_an_opaque_piece_percent": 35, "daylight_through_a_10_nm_film_percent": 14, "width_of_hyperbolic_range_eV": 0.0, "absorption_of_a_small_sphere_in_water_um2_per_um3": {"400 to 700 nm": 9.1, "700 to 1350 nm": 4.9}, "mean_interband_ε2_from_800_to_2500_nm": 19}, "structure": {"cell": {"a": 8.925, "c": 2.734}, "sites": [["W", "3a", 0, 0, 0], ["Mo", "9e", 0.5, 0, 0]], "relaxed_in": "r²SCAN", "starting_structure": "a calculated one from the Alexandria database"}, "ground_state": {"method": "r²SCAN", "program": "dft", "energy_above_hull_meV_per_atom": 4, "magnetic_order": "none"}, "notes_on_the_results": {"notes": ["The free electrons' plasma energy is 8.17 eV (8.1 across c and 8.2 along c). The mean ε₁ first rises through zero at 1.50 eV, but with an ε₂ of 22 that is too damped to count as a plasmon. The lowest zero that is sharp, or has little loss, is the plasmon at 10.97 eV.", "Up to 8 eV, the mean ε₂ of the transitions between bands has local peaks of 23 at 0.9 eV, 31 at 2.0 eV and 28 at 4.6 eV. It is already over 1 at 0.3 eV, the lowest energy that is looked at, so no onset is given. A clear window, in which it stays under 1 just above the plasmon, is looked for only where the plasmon lies under 5 eV.", "Between 0.5 and 5 eV, a small sphere of it in water absorbs with its most prominent peak at 1.45 eV, where its cross-section for each volume is 7.2 μm² per μm³ and ε is −2.3 + 22i. By 5 eV that cross-section has risen further, to 19. The sphere's plasmon needs ε₁ near −3.5 and a small ε₂.", "From 3.40 eV to 3.48 eV, ε₁ is negative for one polarisation and positive for another. But to count as hyperbolic it has to be larger in size than ε₂ in both, and no such range is 0.05 eV wide. Within that stretch it comes nearest at 3.43 eV, where ε is 0.23 + 21i across c and −0.27 + 21i along c."]}, "run_times": {"this_property": ["r²SCAN single point with independent-particle optics (4 atoms, 1,024 k-points, 40 empty bands): 39 min on 4 vCPUs (AMD EPYC)."]}}